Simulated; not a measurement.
{"formula": "Yb6Cu16Al7", "space_group": "Fm-3m", "property": "magnetic ground state among collinear orders", "method": {"name": "r²SCAN", "program": "dft", "known_error": "On compounds of Ce, Yb and the actinides in our tests, it told rightly whether a magnet has a net moment or is an antiferromagnet in 29 of 41, and gave moments to 30 of 43 that have no magnetic order. Its competing phases and elements may have used any of our builds. Put on one zero, their energies agreed within 0.13 meV per atom in nine of ten, but about one magnetic run in fifty ended in another state."}, "notes": ["The moments are spins alone, and a site's is that within a sphere whose radius is about 0.4 of its atom's shortest bond.", "The values with spin–orbit coupling rest on a further run, with no atom moved and the spins started along c. All the others leave it out.", "The polarisation is averaged over about 0.1 eV.", "r²SCAN binds trivalent Yb too weakly, by about 0.6 eV for each Yb atom beyond its usual error, and divalent YbCl₂ by 0.4, in our tests against measurement. It also puts Yb's filled 4f levels too high, which narrows the gap of a compound of divalent Yb or closes it."], "caution": "Some of these results are doubtful; see the notes after them.", "structure": {"cell": {"a": 12.22}, "sites": [["Yb", "24e", 0.2875, 0, 0], ["Cu", "32f", 0.1226, 0.1226, 0.1226], ["Cu", "32f", 0.3262, 0.3262, 0.3262], ["Al", "4a", 0, 0, 0], ["Al", "24d", 0, 0.25, 0.25]], "relaxed_in": "r²SCAN", "starting_structure": "a calculated one from the Materials Project"}, "values": {"magnetic_order": "ferrimagnetic", "kind_of_order_is_decided_in_this_method": false, "net_moment_μB_per_formula_unit": 0.38, "magnetisation_T": 0.01, "site_moments_μB": {"Yb": [0.33, -0.33]}, "spin_polarisation_at_fermi_level_percent": 3, "with_spin_orbit": {"sizes_of_spin_moments_μB": {"Yb": 0.15}, "net_spin_moment_μB_per_formula_unit": 0.34}, "without_it_on_the_same_k_points": {"sizes_of_spin_moments_μB": {"Yb": 0.3}, "net_spin_moment_μB_per_formula_unit": 0.33}, "list_of_orders": [{"order": "parallel spins", "energy_meV_per_magnetic_atom": 0}, {"order": "parallel spins on Yb with the smaller Yb opposed", "energy_meV_per_magnetic_atom": 0.5}, {"order": "spins opposed in none of the Yb–Yb pairs at 3.67 Å, half at 4.97 Å and none at 5.19 Å", "energy_meV_per_magnetic_atom": 1.1}, {"order": "spins opposed in none of the Yb–Yb pairs at 3.67 Å, 2/3 at 4.97 Å and none at 5.19 Å", "energy_meV_per_magnetic_atom": 1.6}]}, "ground_state": {"method": "r²SCAN", "program": "dft", "energy_above_hull_meV_per_atom": 0}, "notes_on_the_results": {"notes": ["By their coarse meshes of k-points, the list's energies can be several meV off.", "The magnetic order is undecided, since the lowest states are too close to rank with confidence. One of them has a net moment of 1.5 μB per formula unit, and the values are for another. Spins are opposed in half of the Yb–Yb pairs at 3.67 Å and in half at 4.97 Å. DFT often gives a metal weak moments that the real one lacks, so this one's may not be real.", "This is the lowest state found from 11 collinear starts. The list's distances and energies, per Yb, are from rougher runs with fewer k-points, on the structure relaxed from parallel spins. The order that ends lowest has half at 3.67 Å, half at 4.97 Å and all at 5.19 Å opposed. With the full k-points, and relaxed only where that promised a gain, this state lies 0.9 meV per Yb below parallel spins. Relaxing this order promised next to no gain, so its structure is the one to which the parallel start relaxed. The list leaves out further states, from +2.2 up.", "Spin–orbit coupling takes the ground state's density of states at the Fermi level from 1.00 to 1.51 per eV per atom. So large a change may come from a sharp peak, and is then unreliable."]}}